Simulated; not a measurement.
{"formula": "ZrPt9Al2", "space_group": "P4/mmm", "property": "Bader charges", "method": {"name": "r²SCAN, with Bader's analysis of the density", "program": "our DFT code", "known_error": "In our tests on over 100 crystals, our DFT code's and VASP's mean charges of an element differed by 0.01 e in the median, and by about 0.3 e at most, in perchlorates, where our DFT code's match a calculation with all the electrons."}, "notes": ["Sites are numbered by element in the order of the structure's list, and are given only where an element's atoms differ by 0.05 e or more.", "A Bader charge is not an oxidation state: in a salt it's usually smaller, and in an alloy it also counts how the atoms share the space.", "Our own script averages the atoms' charges, and gives any maximum of the density on a bond between two like atoms of a non-metal or metalloid to those atoms.", "Electrons between the atoms, as in an electride, count as an atom's unless the density has a maximum there.", "The values leave out spin–orbit coupling."], "structure": {"cell": {"a": 3.945, "c": 11.753}, "sites": [["Zr", "1a", 0, 0, 0], ["Pt", "1c", 0.5, 0.5, 0], ["Pt", "2e", 0, 0.5, 0.5], ["Pt", "2h", 0.5, 0.5, 0.3368], ["Pt", "4i", 0, 0.5, 0.173], ["Al", "2g", 0, 0, 0.3403]], "relaxed_in": "r²SCAN", "starting_structure": "a calculated one from the Alexandria database"}, "values": {"mean_charges_e": {"Zr": 1.95, "Pt": -0.69, "Al": 2.13}, "charges_of_unlike_sites_e": {"Pt1": -0.65, "Pt2": -0.79, "Pt3": -0.68, "Pt4": -0.66}, "mean_basin_volumes_Å3": {"Zr": 11.2, "Pt": 17.9, "Al": 5.4}}, "ground_state": {"method": "r²SCAN", "program": "our DFT code", "energy_above_hull_meV_per_atom": 3, "magnetic_order": "none"}, "run_times": {"this_property": ["Our DFT code, r²SCAN single point with Bader charges (12 atoms, 486 k-points): 31 s on 4 vCPUs (AMD EPYC)."]}}